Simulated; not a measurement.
{"formula": "Na2PaI8", "space_group": "C2/m", "property": "electric field gradients and quadrupole couplings", "method": {"name": "r²SCAN+rVV10", "program": "dft", "known_error": "In our tests on 74 crystals, 83 quadrupole couplings of various elements lay typically 10% from the measured ones, and within 25% four times in five, though small ones can be far off."}, "notes": ["The gradients are for atoms at rest. Vzz is the tensor's principal value of largest size. A coupling is the size of eQVzz/h, for the isotope's tabulated quadrupole moment Q (Stone, IAEA, INDC(NDS)-0833, 2021). A site's number counts its element's sites in the structure's order.", "Spin–orbit coupling is left out, which can move the gradients at and beside Pa and I. In our tests it moved some heavy elements' by next to nothing, and Bi's in Bi₂Se₃ by over half.", "The remaining notes are on the crystal's structure and ground state.", "Few compounds of Pa have been made, so a missing competing phase is likelier than usual."], "caution": "Some of these results are doubtful; see the notes after them.", "values": {"sites": {"Na": {"Vzz_1e21_V_per_m2": -0.79, "asymmetry": 0.62, "isotope": "23Na", "quadrupole_coupling_size_MHz": 1.99, "highest_NQR_line_MHz": 1.06}, "Pa": {"Vzz_1e21_V_per_m2": null}, "I1": {"Vzz_1e21_V_per_m2": 13.3, "asymmetry": 0.57, "Vzz_axis": "towards a neighbouring Pa", "isotope": "127I", "quadrupole_coupling_size_MHz": 222, "highest_NQR_line_MHz": 62.9}, "I2": {"Vzz_1e21_V_per_m2": 69.9, "asymmetry": 0.29, "Vzz_axis": "along c (towards a neighbouring I)", "isotope": "127I", "quadrupole_coupling_size_MHz": 1164, "highest_NQR_line_MHz": 344}, "I3": {"Vzz_1e21_V_per_m2": 12.1, "asymmetry": 0.59, "Vzz_axis": "towards a neighbouring Pa", "isotope": "127I", "quadrupole_coupling_size_MHz": 201, "highest_NQR_line_MHz": 56.8}}}, "structure": {"cell": {"a": 12.884, "b": 11.711, "c": 6.647, "beta": 103.15}, "sites": [["Na", "4i", 0.2956, 0, 0.9286], ["Pa", "2a", 0, 0, 0], ["I", "4i", 0.1913, 0, 0.3398], ["I", "4i", 0.4921, 0, 0.7411], ["I", "8j", 0.1033, 0.1782, 0.8003]], "relaxed_in": "r²SCAN+rVV10", "starting_structure": "a calculated one from the Alexandria database"}, "ground_state": {"method": "r²SCAN+rVV10", "program": "dft", "energy_above_hull_meV_per_atom": 91, "magnetic_order": "none"}, "notes_on_the_results": {"notes": ["In 10²¹ V/m², Vzz comes out as +4.63 (asymmetry 0.96) at Pa. That isn't given as a value, since the f shell may be partly filled, and this calculation can't be relied on for which of its orbitals are filled.", "By Löwdin's projections, I1's p orbital along the axis of Vzz holds 1.64 electrons, and the two across it 1.78 each on average; I2's p orbital along the axis of Vzz holds 1.47 electrons, and the two across it 1.94 each on average; I3's p orbital along the axis of Vzz holds 1.64 electrons, and the two across it 1.78 each on average. These counts move charge from anions to cations, so they compare only between sites with like neighbours, and to about 0.03 electron. In our tests such counts followed large changes of a gradient, but not always those of about 10%.", "At Na, a coarser mesh of k-points may change the gradient by up to a quarter, or by 0.04 × 10²¹ V/m² where it is small.", "Where the asymmetry is near 1, Vzz's sign and axis say little.", "The remaining notes are on the crystal's structure and ground state.", "In our runs, under 1% of the halogen-rich crystals that began from a measured structure were metals without moments. So the real crystal may distort, split its valences or take moments, and have a gap, though HSE06 seldom opened one in such a metal's own structure."]}, "run_times": {"this_property": ["r²SCAN+rVV10 single point with electric field gradients, 2 runs (11 atoms): 45 s (196 k-points) and 57 s (384 k-points) on 16 vCPUs (Intel Xeon).", "r²SCAN+rVV10 single point (11 atoms, 196 k-points): 57 s on 16 vCPUs (Intel Xeon).", "Together these used 42 vCPU-minutes."]}}